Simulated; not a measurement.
{"formula": "NiF2", "space_group": "P4_2/mnm", "property": "relaxed structure and ground state", "method": {"name": "optB88-vdW", "program": "VASP 6.6.1", "in_general": "The crystal is relaxed with density functional theory in VASP, a plane-wave PAW code, using optB88-vdW, a nonlocal van der Waals functional, with spin. DFT starts from a learned potential's guess (PET-MAD or PET-OMat) where that lies near the starting structure, and from the starting structure too where the guess goes far. A few collinear magnetic orders are tried wherever a moment survives, and the relaxation keeps the starting symmetry unless such an order lowers it. All this is at 0 K, for perfectly ordered crystals, without zero-point energy, spin–orbit coupling or a Hubbard U. VASP gives the energies, forces and stresses, and our own optimiser moves the atoms and the cell, with the stress corrected for the finite cutoff.", "caveats": ["This functional's exchange is a GGA's, which makes a magnetic insulator's gap far too narrow, or closes it. In our test rev-vdW-DF2 gave NiCl₂ 1.0 eV, where HSE06 gave 4.2."]}, "notes": ["This functional's exchange is a GGA's, which makes a magnetic insulator's gap far too narrow, or closes it. In our test rev-vdW-DF2 gave NiCl₂ 1.0 eV, where HSE06 gave 4.2."], "values": {"volume_Å3_per_atom": 11.26, "density_g_per_cm3": 4.75, "formation_energy_eV_per_atom": -1.885, "band_gap_eV": 1.39, "least_direct_gap_eV": 1.42, "magnetic_order": "antiferromagnetic", "net_spin_moment_μB_per_formula_unit": 0.0, "largest_atomic_spin_moment_μB": 1.6}, "structure": {"cell": {"a": 4.675, "c": 3.092}, "sites": [["Ni", "2a", 0, 0, 0], ["F", "4f", 0.3029, 0.3029, 0]], "relaxed_in": "optB88-vdW", "starting_structure": "a measured one from the Crystallography Open Database", "before_relaxation": {"space_group": "P4_2/mnm", "cell": {"a": 4.65, "c": 3.084}, "sites": [["Ni", "2a", 0, 0, 0], ["F", "4f", 0.3036, 0.3036, 0]]}}, "measured": ["Measured at an unlisted temperature: a = 4.650 Å and c = 3.084 Å (Costa et al., Acta Crystallographica B, 1993; COD 2100985). The relaxed volume is 1.3% larger. In the measured cell, the relaxed fractional coordinates put every atom within 0.01 Å of its measured place."], "notes_on_the_results": {"notes": ["Relaxed NiF₂: space group P4_2/mnm, 6 atoms in the primitive cell, 11.26 Å³ per atom, 4.75 g/cm³", "Neighbours: Ni has 6 F (2 at 2.00 and 4 at 2.02 Å) [NiF₆ octahedron, angles 80 to 100°]. F has 3 Ni (1 at 2.00 and 2 at 2.02 Å). The shortest Ni–Ni distance is 3.09 Å.", "Formation energy: −1.885 eV per atom, from ferromagnetic fcc Ni (space group Fm-3m) and F₂ molecules.", "Magnetism: antiferromagnetic, with no net moment. Spins are parallel out to 3.09 Å, and opposed in all of the Ni–Ni pairs at 3.65 Å and in none at 4.68 Å. The spins form alternating (100) layers, 2.3 Å apart. The moments within atomic spheres, whose radii are about 0.4 of each atom's shortest bond and so grow with it, are Ni ±1.60, F ±0.05 μB.", "This is the lowest state found from ten collinear starts. On the structure relaxed from parallel spins, rougher runs with fewer k-points give the states these energies in meV per Ni, by the share of Ni–Ni pairs that are opposed: this order (none at 3.12 Å, all at 3.65 Å and none at 4.67 Å), −60; half at 3.12 Å, 3/4 at 3.65 Å and none at 4.67 Å, −50; all at 3.12 Å, half at 3.65 Å and half at 4.67 Å, −41; all at 3.12 Å, half at 3.65 Å and none at 4.67 Å, −39; parallel, 0. With each relaxed and with the full k-points, this state lies 62 meV per Ni below parallel spins. The list leaves out further states, from −38 up.", "Band gap (optB88-vdW): 1.39 eV, indirect, from Γ to M. The least direct gap is 1.42 eV, at M."]}, "run_times": {"this_calculation": ["VASP, optB88-vdW single point, 13 runs: from 22 s (6 atoms, 175 k-points, light settings) to 85 s (12 atoms, 64 k-points, spin-polarised, light settings) on 16 vCPUs, summing to 11 min.", "VASP, optB88-vdW single point, 2 runs (24 atoms, 32 k-points, spin-polarised, light settings): 2.5 to 2.6 min each on 32 vCPUs (AMD EPYC).", "The learned potential PET-OMat, finite-difference Hessian to precondition DFT's relaxation, 2 runs (6 atoms): 8 to 11 s each on 4 vCPUs (AMD EPYC).", "VASP, optB88-vdW relaxation, 2 runs (6 atoms, spin-polarised, 3 steps): 63 s (72 k-points) and 85 s (128 k-points) on 16 vCPUs (Intel Xeon).", "VASP, optB88-vdW single point with band energies (6 atoms, 300 k-points, bands at 199 k-points, spin-polarised): 87 s on 16 vCPUs (Intel Xeon).", "Together these used 6.8 vCPU-hours."]}}